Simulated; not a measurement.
{"formula": "Ba2Co2Ge2N", "space_group": "P-1", "property": "electric field gradients and quadrupole couplings", "method": {"name": "r²SCAN", "program": "dft", "known_error": "In our tests on 74 crystals, none a known magnet or with a U, 83 quadrupole couplings lay typically 10% from the measured ones, but small ones can be far off, and in four salts with nearly degenerate d orbitals Fe's Mössbauer splittings were mostly 1.6 to 3 times too large."}, "notes": ["The gradients are for atoms at rest. Vzz is the tensor's principal value of largest size. A coupling is the size of eQVzz/h, for the isotope's tabulated quadrupole moment Q (Stone, IAEA, INDC(NDS)-0833, 2021).", "The gradients are those of the magnetic state, whose order, uneven filling of the orbitals or slight distortion can give a site a gradient or an asymmetry that the structure's symmetry forbids. Where it makes a site's atoms differ, the largest is given. An NQR line leaves out the hyperfine field of that order, which would split it.", "The remaining notes are on the crystal's structure and ground state.", "r²SCAN can give a metal moments that are too large, or that the real one lacks, and can choose the wrong order.", "r²SCAN puts the magnetic metals Cr, Fe and Co too low in energy beside many of their compounds, so this crystal's energy above the hull may be too high."], "caution": "Some of these results are doubtful; see the notes after them.", "values": {"sites": {"Ba": {"Vzz_1e21_V_per_m2": 5.93, "asymmetry": 0.85, "isotope": "137Ba", "quadrupole_coupling_size_MHz": 33.8, "highest_NQR_line_MHz": 18.8}, "Co": {"Vzz_1e21_V_per_m2": 5.45, "asymmetry": 0.5, "Vzz_axis": "towards a neighbouring N", "isotope": "59Co", "quadrupole_coupling_size_MHz": 55.3, "highest_NQR_line_MHz": 11.6}, "Ge": {"Vzz_1e21_V_per_m2": -8.92, "asymmetry": 0.7, "isotope": "73Ge", "quadrupole_coupling_size_MHz": 42.3, "highest_NQR_line_MHz": 6.76}, "N": {"Vzz_1e21_V_per_m2": -2.56, "asymmetry": 0.76, "isotope": "14N", "quadrupole_coupling_size_MHz": 1.27, "highest_NQR_line_MHz": 1.19}}}, "structure": {"cell": {"a": 4.196, "b": 6.125, "c": 6.518, "alpha": 99.55, "beta": 106.56, "gamma": 104.52}, "sites": [["Ba", "2i", 0.2568, 0.8052, 0.6843], ["Co", "2i", 0.0483, 0.2645, 0.9324], ["Ge", "2i", 0.4487, 0.6177, 0.1864], ["N", "1a", 0, 0, 0]], "relaxed_in": "r²SCAN", "starting_structure": "a calculated one from the Alexandria database"}, "ground_state": {"method": "r²SCAN", "program": "dft", "energy_above_hull_meV_per_atom": 15, "magnetic_order": "antiferromagnetic"}, "notes_on_the_results": {"notes": ["By Löwdin's projections, Co's d orbitals hold 7.78 electrons, and dxy + dx²−y² − (dxz + dyz)/2 − dz² is +0.51, with z along the axis of Vzz. These counts move charge from anions to cations, so they compare only between sites with like neighbours, and to about 0.03 electron. A positive imbalance makes Vzz more positive, but uneven p orbitals, which aren't counted, often outweigh it.", "At Ba, Ge and N, a coarser mesh of k-points may change the gradient by up to a quarter, or by 0.04 × 10²¹ V/m² where it is small.", "Where the asymmetry is near 1, Vzz's sign and axis say little.", "The remaining notes are on the crystal's structure and ground state.", "The crystal's relaxation began in space group C2/m with 7 atoms in the primitive cell, and didn't keep that symmetry.", "Against the structure on which the magnetic orders were first compared, the lowest one's relaxation strains the crystal by up to 7.0% and shifts atoms by up to 0.23 Å."]}, "run_times": {"this_property": ["r²SCAN single point with electric field gradients, 2 runs (14 atoms, spin-polarised): 1.7 min (320 k-points) and 3.0 min (693 k-points) on 16 vCPUs (AMD EPYC).", "r²SCAN single point (14 atoms, 384 k-points, spin-polarised): 2.7 min on 16 vCPUs (AMD EPYC).", "Together these used 2.0 vCPU-hours."]}}